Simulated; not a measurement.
{"formula": "ZrSiO4", "space_group": "I4_1/amd", "property": "relaxed structure and ground state", "method": {"name": "optB86b-vdW", "program": "VASP 6.6.1", "in_general": "The crystal is relaxed with density functional theory in VASP, a plane-wave PAW code, using optB86b-vdW, a nonlocal van der Waals functional, with spin. DFT starts from a learned potential's guess (PET-MAD or PET-OMat) where that lies near the starting structure, and from the starting structure too where the guess goes far. A few collinear magnetic orders are tried wherever a moment survives, and the relaxation keeps the starting symmetry unless such an order lowers it. All this is at 0 K, for perfectly ordered crystals, without zero-point energy, spin–orbit coupling or a Hubbard U. VASP gives the energies, forces and stresses, and our own optimiser moves the atoms and the cell, with the stress corrected for the finite cutoff."}, "values": {"volume_Å3_per_atom": 11.04, "density_g_per_cm3": 4.6, "formation_energy_eV_per_atom": -3.311, "band_gap_eV": 4.69, "least_direct_gap_eV": 4.93, "magnetic_order": "none"}, "structure": {"origin_choice": 2, "cell": {"a": 6.635, "c": 6.016}, "sites": [["Zr", "4a", 0, 0.75, 0.125], ["Si", "4b", 0, 0.25, 0.375], ["O", "16h", 0, 0.0654, 0.1948]], "relaxed_in": "optB86b-vdW", "starting_structure": "a measured one from the Crystallography Open Database", "before_relaxation": {"space_group": "I4_1/amd", "origin_choice": 2, "cell": {"a": 6.614, "c": 5.985}, "sites": [["Zr", "4a", 0, 0.75, 0.125], ["Si", "4b", 0, 0.25, 0.375], ["O", "16h", 0, 0.0658, 0.1954]]}}, "measured": ["Measured at an unlisted temperature: a = 6.604 Å and c = 5.978 Å (Kolesov et al., European Journal of Mineralogy, 2001; COD 9005518). The relaxed volume is 1.6% larger. In the measured cell, the relaxed fractional coordinates put every atom within 0.01 Å of its measured place.", "The calculation began from the structure of COD 9002555 (Finch et al., American Mineralogist 86, 681, 2001)."], "notes_on_the_results": {"notes": ["Relaxed ZrSiO₄: space group I4_1/amd, 12 atoms in the primitive cell, 11.04 Å³ per atom, 4.60 g/cm³", "Neighbours: Zr has 8 O (4 at 2.13 and 4 at 2.28 Å). Si has 4 O at 1.64 Å [SiO₄ tetrahedron, angles 97 to 116°]. O has 1 Si at 1.64 Å and 2 Zr at 2.13 and 2.28 Å. The shortest Zr–Si distance is 3.01 Å, Zr–Zr 3.64 Å and Si–Si 3.64 Å.", "Formation energy: −3.311 eV per atom, from hcp Zr (space group P6_3/mmc), Si (space group Fd-3m) and O₂ molecules.", "Magnetism: no moments survive from a start with parallel spins.", "Band gap (optB86b-vdW): 4.69 eV, indirect, from Γ to a point near k = (0.42, 0.39, 0.45). The least direct gap is 4.93 eV, at Γ. Here k is in the reciprocal axes of the conventional cell."]}, "run_times": {"this_calculation": ["VASP, optB86b-vdW single point, 2 runs (12 atoms): 33 s (32 k-points, spin-polarised, light settings) and 52 s (192 k-points) on 16 vCPUs (Intel Xeon).", "The learned potential PET-OMat, finite-difference Hessian to precondition DFT's relaxation (12 atoms): 9 s on 4 vCPUs (AMD EPYC).", "VASP, optB86b-vdW relaxation (12 atoms, 32 k-points, 3 steps): 70 s on 16 vCPUs (Intel Xeon).", "VASP, optB86b-vdW single point with band energies (12 atoms, 4×4×4 k-mesh, bands at 117 k-points): 90 s on 16 vCPUs (AMD EPYC).", "Together these used 66 vCPU-minutes."]}}